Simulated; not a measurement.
{"formula": "MnF2", "space_group": "P4_2/mnm", "property": "sound speeds, the Debye temperature, and rough estimates of the thermal conductivity", "method": {"name": "Christoffel's equation for sound, starting from the crystal as relaxed in PBE+D3", "program": "dft", "run_in": "PBE+D3", "by_quantity": ["Debye temperature, longitudinal speed of sound, transverse speed of sound: PBE+D3, from the elastic constants"], "in_general": "The elastic constants, from strained cells in the ground state's own method, give the speeds and the Debye temperature. Cahill's model gives the conductivity of a glass, and Slack's formula a rough one for the crystal, with no scattering calculated and the anharmonicity guessed from Poisson's ratio. In our test on 51 measured crystals, with r²SCAN's elastic constants, Slack's was typically off by a factor of 2.6, either way. The ground state's own program gives the stresses. Our own scripts fit the elastic constants to them, and apply the published formulas."}, "caution": "Some of these results are doubtful; see the notes after them.", "values": {"longitudinal_sound_speed_of_a_polycrystal_in_km/s": 5.67, "shear_sound_speed_of_a_polycrystal_in_km/s": 2.62, "Debye_mean_of_the_sound_speeds_in_km/s": 2.86, "highest_sound_speed_in_any_direction_in_km/s": 6.37, "lowest_sound_speed_in_any_direction_in_km/s": 1.53, "acoustic_impedance_of_a_polycrystal_in_MRayl": 22.1, "Debye_temperature_from_the_elastic_constants_in_K": 360, "least_lattice_thermal_conductivity_at_300_K_by_Cahill's_model_in_W/(m_K)": 0.95, "lattice_thermal_conductivity_at_300_K_by_Slack's_formula_in_W/(m_K)": 2.0}, "structure": {"cell": {"a": 4.89, "c": 3.312}, "sites": [["Mn", "2a", 0, 0, 0], ["F", "4f", 0.303, 0.303, 0]], "relaxed_in": "PBE+D3", "starting_structure": "a measured one from the Crystallography Open Database"}, "notes_on_the_results": {"notes": ["Sound, from the elastic constants by the DFT code's PBE+D3: in a polycrystal 5.67 km/s lengthwise and 2.62 in shear, from a bulk modulus of 89.5 GPa, a shear modulus of 26.7 GPa and a density of 3.90 g/cm³. Its acoustic impedance is 22.1 MRayl.", "The three waves' speeds in km/s are 5.09, 4.12 and 2.57 along a; 6.28, 2.57 and 2.57 along c. Over all directions they range from 1.53 to 6.37.", "Debye temperature: 360 K, from a mean speed of 2.86 km/s, which is over the single crystal's directions and weights the slowest waves most.", "Cahill's model gives 0.95 W/(m K) at 300 K for the conductivity that its lattice would have as a glass, which is roughly the least that it could have.", "Slack's formula gives 2 W/(m K) at 300 K, for 6 atoms in the primitive cell and a Grüneisen parameter of 2.26, which is only guessed from Poisson's ratio, 0.36. No scattering of phonons was calculated."], "on_the_method": {"caveats": ["D3's coefficients change steeply with this crystal's size, which may have given it a false cell, energy, modulus or magnetic order."]}}, "run_times": {"this_calculation": ["PBE+D3 relaxation in a fixed cell for the elastic constants, 2 runs (6 atoms, 216 k-points, spin-polarised): 9 s (3 steps) and 12 s (5 steps) on 16 vCPUs (Intel Xeon).", "PBE+D3 relaxation in a fixed cell for the elastic constants, 3 runs (6 atoms, 216 k-points, spin-polarised): from 6 s (1 step) to 34 s (4 steps) on 4 vCPUs (Intel Xeon), summing to 55 s.", "Together these used 9.3 vCPU-minutes."]}}